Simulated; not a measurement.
{"series": "The residual resistivity of amorphous Ni–Al–O with Ni:Al about 2:3", "what_changes": "the share of O", "about": "These values are gathered from the members' own records, and the series may have further members that aren't given here. A pair of members is compared in the methods that have both. The methods disagree on it if two put it in opposite orders, each by more than any stated margin, and it's otherwise too close to tell if one is within that margin. Signs are counted likewise. A percentage is null where the mean size is within the margin. Agreement between methods doesn't show that they're right.", "quantities": [{"quantity": "the residual resistivity, in µΩ·cm", "methods_and_checks": ["The Kubo–Greenwood formula on plane-wave DFT in VASP, with our own extrapolation from an added scattering rate η to none, in three glasses of about 140 atoms that a learned potential quenched, with their atoms at rest after relaxations by a learned potential and then PBEsol. The cells' scatter leaves a value unsure by several per cent or more, in all the methods alike, so close members' order is unsure. We haven't tested the size of the glass's cell, or the speed of its quench. This method missed its lab check on glasses. r²SCAN (or PBEsol, for one with moments) was off by a factor of 1.5 on average, where our limit for passing is 1.35, against the measured resistivities of 14 amorphous alloys of transition metals with Si, Al or N. It was too low for 12 of them, and sevenfold too low for the richest in Si. It also put two of Ti with Si in the wrong order, among three pairs that differ only in composition. All were of two elements, only one had N, and none had Cu, Ru, Rh, Ir, B, C, O or two transition metals."], "members": [{"member": "10.0 at.% O", "note": "Its elements have begun to part, on the scale of the whole cell, so the value may depend on the cell's size.", "r²SCAN": 172.0, "PBEsol": 160.0, "LDA": 156.0}, {"member": "25.0 at.% O", "note": "Its elements have begun to part, on the scale of the whole cell, so the value may depend on the cell's size.", "r²SCAN": 264.0, "PBEsol": 250.0, "LDA": 246.0}], "agreement": {"margin": 10.0, "all methods": {"on_each_member's_sign": {"agree": 2, "disagree": 0}, "on_each_pair's_order": {"agree": 1, "disagree": 0}}, "PBEsol against r²SCAN": {"on_each_member's_sign": {"agree": 2, "disagree": 0}, "on_each_pair's_order": {"agree": 1, "disagree": 0}, "mean_difference": -13.0, "mean_absolute_difference_as_percent_of_the_mean_size": 6.0, "mean_absolute_difference_in_changes_between_members_as_percent_of_their_mean_size": 2.2}, "LDA against r²SCAN": {"on_each_member's_sign": {"agree": 2, "disagree": 0}, "on_each_pair's_order": {"agree": 1, "disagree": 0}, "mean_difference": -17.0, "mean_absolute_difference_as_percent_of_the_mean_size": 7.8, "mean_absolute_difference_in_changes_between_members_as_percent_of_their_mean_size": 2.2}}}]}